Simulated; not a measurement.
{"formula": "Mg3Mn2O8", "space_group": "Cmce", "property": "magnetic ground state among collinear orders", "method": {"name": "r²SCAN+U (U = 1.7 eV on Mn)", "program": "dft", "known_error": "On oxides and halides with a U in our tests, it told rightly whether a magnet has a net moment or is an antiferromagnet in 158 of 184, missed measured ordered moments by 0.3 μB on average, and gave an order to 10 of 11 that really have none. Its competing phases and elements may have used any of our builds. Put on one zero, their energies agreed within 0.13 meV per atom in nine of ten, but about one magnetic run in fifty ended in another state."}, "notes": ["The moments are spins alone, and a site's is that within a sphere whose radius is about 0.4 of its atom's shortest bond.", "A label such as O3 counts that element's sites, in the structure's order.", "In our tests on oxides, the gap in r²SCAN with a U missed measured ones by 0.5 eV on average, and was about as often too wide as too narrow."], "caution": "Some of these results are doubtful; see the notes after them.", "structure": {"cell": {"a": 6.03, "b": 11.301, "c": 8.221}, "sites": [["Mg", "4a", 0, 0, 0], ["Mg", "8e", 0.25, 0.1367, 0.25], ["Mn", "8f", 0, 0.12, 0.6202], ["O", "8f", 0, 0.0039, 0.2472], ["O", "8f", 0, 0.2467, 0.7281], ["O", "16g", 0.2278, 0.1187, 0.5029]], "relaxed_in": "r²SCAN+U (U = 1.7 eV on Mn)", "starting_structure": "a guess, made by putting other elements into another crystal's structure, and relaxing or resizing it with learned potentials"}, "values": {"magnetic_order": "antiferromagnetic", "kind_of_order_is_decided_in_this_method": true, "net_moment_μB_per_formula_unit": 0.0, "site_moments_μB": {"Mn": [1.54, -1.54], "O3": [0.04, -0.04]}, "list_of_orders": [{"order": "the ground state's order (spins opposed in all of the Mn–Mn pairs at 3.36 Å, all at 3.69 Å and none at 4.65 Å)", "energy_meV_per_magnetic_atom": -8.1}, {"order": "spins opposed in all of the Mn–Mn pairs at 3.36 Å, all at 3.69 Å and all at 4.65 Å", "energy_meV_per_magnetic_atom": -6.0}, {"order": "spins opposed in all of the Mn–Mn pairs at 3.36 Å, half at 3.69 Å and half at 4.65 Å", "energy_meV_per_magnetic_atom": -5.0}, {"order": "spins opposed in all of the Mn–Mn pairs at 3.36 Å, none at 3.69 Å and none at 4.65 Å", "energy_meV_per_magnetic_atom": -4.0}, {"order": "parallel spins", "energy_meV_per_magnetic_atom": 0}]}, "ground_state": {"method": "r²SCAN+U", "program": "dft", "energy_above_hull_meV_per_atom": 205}, "notes_on_the_results": {"notes": ["By their coarse meshes of k-points, the list's energies can be several meV off.", "Spins are opposed in all of the Mn–Mn pairs at 3.36 Å and in all at 3.69 Å. The spins form alternating (120) layers, 2.1 Å apart.", "This is the lowest state found from 12 collinear starts. The list's distances and energies, per Mn, are from rougher runs with fewer k-points, on the structure relaxed from parallel spins. With the full k-points, and relaxed only where that promised a gain, this state lies 8.1 meV per Mn below parallel spins. Relaxing this order promised next to no gain, so its structure is the one to which the parallel start relaxed. The list leaves out further states, from −2.5 up.", "The electrons with a U may settle in several states, and this is the lowest that a search found in this cell."]}}